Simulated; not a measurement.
{"formula": "TlSc(SO4)2", "space_group": "P-3m1", "property": "spin–orbit splittings at the band edges", "method": {"name": "r²SCAN with spin–orbit coupling", "program": "dft", "known_error": "In our tests on 11 semiconductors with no atom heavier than tellurium, r²SCAN's split-off energies were typically 5% under the measured ones (in Carrier and Wei, arXiv:cond-mat/0403409), while its gaps are usually too narrow, and its spin splittings have had only one test against measurement (Sakano et al., arXiv:1205.3005)."}, "notes": ["The bands, and so the gap, were made self-consistent with spin–orbit coupling, with no atom moved.", "The crystal has an inversion, which with time reversal keeps every level twofold, so no band's spins are split.", "The remaining notes are on the crystal's structure and ground state.", "The gap in r²SCAN is typically 20 to 30% too narrow, by our tests."], "values": {"r²SCAN_gap_without_the_coupling_eV": 4.75, "r²SCAN_gap_with_the_coupling_eV": 4.73, "valence_top_at": "M", "conduction_bottom_at": "A", "valence_spin_splitting_meV": 0, "valence_spin_splitting_coefficient_α_eV_Å": 0, "conduction_spin_splitting_meV": 0, "conduction_spin_splitting_coefficient_α_eV_Å": 0}, "structure": {"cell": {"a": 5.263, "c": 7.964}, "sites": [["Tl", "1a", 0, 0, 0], ["Sc", "1b", 0, 0, 0.5], ["S", "2d", "1/3", "2/3", 0.2775], ["O", "2d", "1/3", "2/3", 0.0957], ["O", "6i", 0.1811, 0.8189, 0.3431]], "relaxed_in": "r²SCAN", "starting_structure": "a calculated one from the Materials Cloud three-dimensional crystals database, as copied in the data set Massive Atomic Diversity"}, "ground_state": {"method": "r²SCAN", "program": "dft", "energy_above_hull_meV_per_atom": 9, "magnetic_order": "none"}, "notes_on_the_results": {"notes": ["Without the coupling, neither edge is a threefold level that lies clear of the other bands, so no split-off energy is given.", "The remaining notes are on the crystal's structure and ground state.", "The crystal lies 9 meV per atom above another structure of this formula, one built by analogy with a form of TlScSe₂O₈, in space group C2/m."]}, "run_times": {"this_property": ["r²SCAN+SOC single point with band energies (12 atoms, 75 k-points, with a search for the band edges over many further k-points): 8 s on 16 vCPUs (AMD EPYC)."]}}